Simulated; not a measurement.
{"formula": "NpSe2Br2", "space_group": "C2/m", "property": "effective masses", "method": {"name": "r²SCAN+rVV10 without spin–orbit coupling or phonons, as the bare bands' conductivity masses, averaged over each edge's carriers at 300 K", "program": "The DFT code and BoltzTraP2 26.3.1"}, "notes": ["The layers lie in the ab plane.", "A carrier's mass is the harmonic mean over directions.", "The distance to the next band is the least at one k-point, among the states within 0.1 eV of the edge.", "The masses are averaged over magnetic domains.", "The moments are held in their order, which a real crystal may have lost at 300 K. Another order, even of nearly the same energy, can halve or double a heavy mass.", "In reality an actinide's 5f bands are much changed by spin–orbit coupling and by correlation, which are left out, so the figures for any edge that is made of them are only a rough guide.", "The remaining notes are on the crystal's structure and ground state.", "A partly filled 5f shell has several states in r²SCAN, and a calculation can end in one that is up to 0.1 eV per atom above the lowest, with another gap and another ranking of the magnetic orders.", "The ground state's moments on neptunium are the spins alone, without the orbital moments that spin–orbit coupling brings. The real moments on neptunium, and their order, may be quite different, or they may vanish.", "r²SCAN puts the filled 5f levels of neptunium too high and the empty ones too low, so the real gap may be much wider than r²SCAN's, as it was by 1.5 to 2 eV in our tests of three dioxides.", "r²SCAN+rVV10 can choose the wrong magnetic order, or give one to a crystal that really has none."], "caution": "Some of these results are doubtful; see the notes after them.", "values": {"electron_mass_mₑ": 5.2, "electron_masses_by_direction_mₑ": {"at 2° from [101]": 2.3, "along b": 9.0, "at 3° from [10−1]": 30}, "electron_mass_within_layers_mₑ": 7.9, "electron_density_of_states_mass_mₑ": 6.3, "effective_density_of_conduction_states_at_300_K_per_cm3": 4e+20, "distance_to_the_next_conduction_band_of_its_spin_eV": 0.01, "hole_mass_mₑ": 6.1, "hole_masses_by_direction_mₑ": {"at 3° from [101]": 3.5, "along b": 9.7, "at 4° from [10−1]": 10}, "hole_mass_within_layers_mₑ": 8.0, "hole_density_of_states_mass_mₑ": 7.3, "effective_density_of_valence_states_at_300_K_per_cm3": 4.9e+20, "distance_to_the_next_valence_band_of_its_spin_eV": 0.01}, "structure": {"cell": {"a": 7.013, "b": 13.457, "c": 7.066, "beta": 112.85}, "sites": [["Np", "4g", 0, 0.1462, 0], ["Se", "4i", 0.1321, 0, 0.332], ["Se", "4i", 0.3347, 0, 0.1395], ["Br", "8j", 0.2676, 0.2977, 0.2492]], "relaxed_in": "r²SCAN+rVV10", "starting_structure": "a calculated one from the Alexandria database"}, "ground_state": {"method": "r²SCAN+rVV10", "program": "dft", "energy_above_hull_meV_per_atom": 49, "magnetic_order": "antiferromagnetic"}, "notes_on_the_results": {"notes": ["The gap of these bands, 0.78 eV, is well under HSE06's, 1.53, so their edges may be other states than the real ones, or have other shapes.", "The magnetic cell is twice as large as the crystal's primitive cell. That folds the bands, so the next band can be the same one, brought from another wavevector.", "The remaining notes are on the crystal's structure and ground state.", "The crystal's relaxation moved far from the starting structure.", "In its magnetic order, a distortion shifts atoms by up to 0.04 Å, which is averaged out in the structure that is given."], "on_the_method": {"known_error": "We have no test on magnets or on bands as narrow as its electrons' and holes', whose masses depend strongly on the functional, and whose real carriers often hop as small polarons."}}, "run_times": {"this_property": ["r²SCAN+rVV10 single point with band energies, 6 runs (20 atoms, 84 k-points, spin-polarised): from 3.1 min (bands at 1 k-point) to 10 min (bands at 265 k-points) on 16 vCPUs, summing to 42 min.", "BoltzTraP2, band interpolation and Boltzmann transport (20 atoms, 18 bands, 573 irreducible k-points): 9 s on 4 vCPUs (AMD EPYC).", "Together these used 11 vCPU-hours."]}}